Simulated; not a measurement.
{"formula": "Ca2SnO4", "space_group": "Pbam", "property": "point defect", "of": {"defect": "Ca on Sn's site"}, "method": {"name": "HSE06 supercell at one k-point, with the atoms relaxed from where r²SCAN left them after a search in PBEsol, and corrected for its size, with r²SCAN's changes of energy in a larger supercell of 224 atoms", "program": "VASP 6.6.1, with our DFT code for the band gap and the permittivities, and pydefect 0.10.1 for the correction", "known_error": "This sort of defect wasn't checked systematically, but donors' levels deeper than 0.1 eV were 0.3 eV from measured ones on average, and anion vacancies' 0.5 eV; it binds localised holes less deeply than our study in r²SCAN, by up to 2 eV in the widest gaps; those tests had no larger supercell and no relaxation in the hybrid."}, "notes": ["Charges from +4 to −2 were calculated, in a supercell of 84 atoms whose images lie 11.3 Å apart. There, at one mean-value k-point, away from Γ, VASP relaxed 43 defect structures with PBEsol, and then, with r²SCAN, the best at each charge that the defect held. A relaxation stops, often at its first step in the second functional, once it is predicted to gain under 4 meV more in the first or 8 meV in the second, and that gain is counted. One that runs out of steps may have up to 50 meV left. The size correction (after Kumagai and Oba) uses a static permittivity of 10.6 to 12.8 by axis.", "Only the nearest neighbours are listed, so longer bonds may be left out.", "The remaining notes are on the crystal's structure and ground state.", "The gap in r²SCAN is typically 20 to 30% too narrow, by our tests."], "caution": "Some of these results are doubtful; see the notes after them.", "values": {"host_band_gap_eV": 4.54, "stable_charges": null, "transition_levels": [{"charges": "+1/-1", "above_valence_band_eV": null, "below_conduction_band_eV": null}, {"charges": "-1/-2", "above_valence_band_eV": 1.6, "below_conduction_band_eV": 2.93}], "capture_of_a_carrier": {"charge_before": -1, "captures": "electron", "zero_phonon_line_eV": 2.93, "relaxation_energy_eV": 0.85, "mean_phonon_energy_meV": 55, "huang_rhys_factor": 15.5, "classical_barrier_to_nonradiative_capture_eV": 1.26, "emission_peak_if_radiative_eV": 2.08, "emission_width_at_300_K_eV": 0.58}}, "structure": {"cell": {"a": 5.743, "b": 9.717, "c": 3.266}, "sites": [["Ca", "4g", 0.0702, 0.3184, 0], ["Sn", "2b", 0, 0, 0.5], ["O", "4g", 0.2274, 0.0483, 0], ["O", "4h", 0.1357, 0.8073, 0.5]], "relaxed_in": "r²SCAN", "starting_structure": "a measured one from the Crystallography Open Database"}, "ground_state": {"method": "r²SCAN", "program": "our DFT code", "energy_above_hull_meV_per_atom": 0, "magnetic_order": "none"}, "notes_on_the_results": {"notes": ["VASP then relaxed the perfect cell and seven of the defect's structures in HSE06, on the same lattice. The perfect cell's atoms moved by up to 0.01 Å, which gained 0.03 eV, and the defect's structures were given the same moves beforehand. The valence-band top is the perfect cell's highest level, moved by r²SCAN's step from its k-point to the true top. The gap of 4.54 eV is HSE06's by our DFT code on r²SCAN's structure, plus the 0.04 eV by which relaxing widened it at the cell's k-point. These values leave out spin–orbit coupling, which hardly changes the ground state's gap.", "The study in r²SCAN has these doubts. The closed shell at a charge of 0 came out unstable beside a stable open one, from whose structure it wasn't started. So a lower form or spin of it may have been missed, and its energy and levels aren't settled. By this method a hole also traps itself in the perfect crystal, by 0.57 eV, so no more than the rest of its depth binds it to the defect. The hybrid started only from its structures, so a level beside a charge of 0 isn't settled here either.", "With r²SCAN, VASP also relaxed the states that are stable or nearly so in a larger supercell, of 224 atoms whose images lie 15.0 Å apart, and corrected them likewise. That changed their energies by −0.07 eV at +1, +0.01 eV at 0, +0.01 eV at −1 and 0.00 eV at −2. HSE06 wasn't run in that cell, and its energies at those charges are given the same changes.", "As the Fermi level rises through the gap, the defect's charge seems to go from +1 to −1, then −2. (+1/−1) isn't settled, and came out 1.18 eV above the valence-band top and 3.36 eV below the conduction-band bottom. It takes more than one electron at once (negative U), and there the charge 0 lies 0.36 eV higher. (−1/−2) lies 1.60 eV above the valence-band top and 2.93 eV below the conduction-band bottom.", "Counting from the valence-band top, the study from r²SCAN's energies, in HSE06's gap of 4.50 eV on r²SCAN's structure, has (+1/−1) unsettled at 0.67 eV; (−1/−2) at 2.11 eV. That study's energy at a charge of −1 isn't plain r²SCAN's, whose self-interaction tends to spread a carrier. The trapped hole's energy is taken from its orbital, as calculated in the same structure without that carrier. Not all of that study's levels are settled.", "At a charge of −2, it has 6 O at 2.23 to 2.38 Å, where Sn had 6 O at 2.02 to 2.14 Å. At a charge of −1, with one unpaired electron and 67% of the atoms' spin on one O, it has 6 O at 2.17 to 2.36 Å, where Sn had 6 O at 2.02 to 2.14 Å. At a charge of +1, with one unpaired electron and 94% of the atoms' spin on two O, it has 6 O at 2.21 to 2.41 Å, where Sn had 6 O at 2.02 to 2.14 Å, and lies 0.4 Å off the site, and 2 O atoms have moved 1.1 to 1.2 Å off their sites.", "At a charge of 0 it can rearrange, but the best such structure that was found misses being stable by 0.36 eV where it comes nearest: it has 6 O at 2.14 to 2.45 Å, where Sn had 6 O at 2.02 to 2.14 Å, and lies 0.5 Å off the site, and 2 O atoms have moved 0.7 to 0.8 Å off their sites.", "At a charge of +2 the run of a structure that isn't among the stable ones in r²SCAN didn't finish soundly, and is left out.", "The defect's own relaxation in HSE06 gained 0.26 eV at +4, 0.35 eV at +1, 0.02 eV at 0, 0.01 eV at −1 and 0.00 eV at −2. With self-interaction taken out, the study in r²SCAN traps a hole 2.11 eV from the valence-band top, at a charge of −1. Methods can differ by half an eV or more on such a carrier, even on one structure.", "At a charge of −1 the defect can capture an electron from the conduction-band bottom, which frees 2.93 eV. The atoms then move, by 1.5 amu^½ Å in mass-weighted distance, and give 0.85 eV to phonons, so the emission peaks at 2.08 eV. Of that relaxation, 0.35 eV is the correction for the cell's size, mostly for the ions' polarisation beyond it. The motion and its forces are only those within the cell. By the forces that set off that motion, the phonons' mean energy is 55 meV, and so the Huang–Rhys factor is 16. That makes the band 0.51 eV wide at half its height in the cold, and 0.58 eV at 300 K. The two states' parabolas cross 1.3 eV up, which is the classical barrier to capture without light. Any error in HSE06's gap passes into these energies. Stiff modes rule the phonons' mean energy, so the Huang–Rhys factor is a lower bound. In our one test, HSE06 put the emission of C in GaN 0.6 eV too low.", "HSE06 often makes so wide a gap too narrow, by a few tenths of an eV or, in the widest, by over 2 eV, so levels may lie further from one edge or both than is given, and one just inside the true gap may be missed."]}, "run_times": {"this_property": ["Our DFT code, r²SCAN single point (14 atoms, 60 k-points): 6 s on 4 vCPUs (Intel Xeon 6975P-C).", "Our DFT code, HSE06 single point with band energies (14 atoms, 30 k-points, bands at 7 k-points): 50 s on 16 vCPUs (AMD EPYC).", "Our DFT code, r²SCAN single point with band energies (14 atoms, 135 k-points, bands at 4 k-points): 12 s on 4 vCPUs (AMD EPYC).", "Our DFT code, r²SCAN DFPT Γ-point phonons, permittivity and Born charges with their ground state (14 atoms, 60 k-points, further k-points of its own for the field's response): 73 s on 4 vCPUs (Intel Xeon).", "pydefect, finite-size charge corrections, 59 runs: 2 to 5 s each on 4 vCPUs, summing to 2.4 min.", "Its runs, timed or not, include those on the perfect crystal, and the semilocal search for the defect's structures."]}}